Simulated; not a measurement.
{"formula": "BaZrS3", "space_group": "Pnma", "property": "the electronic and static permittivities, Born charges and optical vibrations at Γ", "method": {"name": "the dielectric response, starting from the crystal as relaxed in B3LYP", "program": "our DFT code", "run_in": "B3LYP", "by_quantity": ["birefringence: B3LYP, of the electrons alone, at long wavelengths; in size", "refractive index: B3LYP, of the electrons alone, at long wavelengths"], "in_general": "Perturbation theory gives the electronic permittivity and, except in most magnets, the Born charges. Where it can't take the ground state's functional, another stands in. Harmonic vibrations give the ions' part. Against measurements, r²SCAN's electronic permittivity was typically 5% off (HSE06's 2%), at worst 31% high or 66% low, and the top frequency 3%. Across 120 crystals, r²SCAN's static permittivity was typically 4% off below 20, and 21% above. Our DFT code gives the electrons' response and force constants. A repeat uses VASP. Our own scripts take slopes where runs give only forces or Berry phases, impose symmetry and sum rules, find the modes, and apply Gonze and Lee's formulas.", "caveats": ["Our DFT code calculated the response to a field and the vibrations at Γ by perturbation theory in B3LYP, for the relaxed crystal. The force constants come from a coarser k-mesh than usual, and are corrected by the change that r²SCAN shows between the two. The field's k-mesh was a little too coarse. So the response is corrected by two thirds of the change that r²SCAN shows from that mesh to a converged one, since HSE06's electronic permittivity changed by about that share in our tests.", "Those differ slightly, which adds to the error of any difference between the runs, and can by itself fail a check."]}, "caution": "Some of these results are doubtful; see the notes after them.", "values": {"electronic_permittivity": 7.35, "static_permittivity": null, "refractive_index": 2.712, "birefringence": 0.018, "lowest_optical_vibration_at_Γ_in_cm⁻¹": 31, "highest_vibration_at_Γ_without_the_longitudinal_shift_in_cm⁻¹": 408, "highest_vibration_at_Γ_with_the_longitudinal_shift_in_cm⁻¹": 408}, "structure": {"cell": {"a": 7.22, "b": 10.117, "c": 7.104}, "sites": [["Ba", "4c", 0.0491, 0.25, 0.4892], ["Zr", "4a", 0, 0, 0], ["S", "4c", 0.4921, 0.25, 0.5648], ["S", "8d", 0.2117, 0.5338, 0.7116]], "relaxed_in": "B3LYP", "starting_structure": "a calculated one from the Materials Project"}, "notes_on_the_results": {"notes": ["Our DFT code calculated the response to a field and the vibrations at Γ by perturbation theory in B3LYP, for the relaxed crystal. The force constants come from a coarser k-mesh than usual, and are corrected by the change that r²SCAN shows between the two. The field's k-mesh was a little too coarse. So the response is corrected by two thirds of the change that r²SCAN shows from that mesh to a converged one, since HSE06's electronic permittivity changed by about that share in our tests. Uncorrected, its mean is 7.25.", "Electronic permittivity ε∞, with the ions held: 7.39 along a, 7.38 along b and 7.29 along c, with a mean of 7.35. Well below the gap and above the vibrations, the mean gives a refractive index of 2.712, and the birefringence is 0.018.", "Born charges in e, as means over directions: Ba +2.68, Zr +7.43, S1 −3.38 (principal values −6.13, −2.14 and −1.87), S2 −3.37 (principal values −6.03, −2.05 and −2.02).", "The static permittivity is too unsure to count as a result. It rests on a soft polar vibration, at about 43 cm⁻¹, which may need a finer k-mesh than this calculation has. As calculated, the static permittivity would be 143 along a, 179 along b and 204 along c, with a mean of 175. The lowest vibration that adds 0.1 or more is at 31 cm⁻¹ (kinetic energy 88% Zr). The polar vibrations' mean frequency, weighted by what each adds and taken over inverse squares, is only roughly 45 cm⁻¹.", "Optical vibrations at Γ, without the longitudinal shift, run from 31 to 408 cm⁻¹, and number 57. The lowest one's kinetic energy is 88% Zr, and the highest one's 100% S. With the field that a long polar wave brings, the polar vibrations reach 379 cm⁻¹ at most, so the highest frequency is still the 408 of one that isn't polar."], "on_the_method": {"caveats": ["The static permittivity is too unsure to count as a result. It rests on a soft polar vibration, at about 43 cm⁻¹, which may need a finer k-mesh than this calculation has."]}}, "run_times": {"this_calculation": ["Our DFT code, B3LYP DFPT Γ-point phonons with their ground state (20 atoms, 8 k-points): 11 min on 32 vCPUs (AMD EPYC).", "Our DFT code, r²SCAN DFPT Γ-point phonons with their ground state, 2 runs (20 atoms): 51 s (54 k-points) and 70 s (8 k-points) on 16 vCPUs.", "Our DFT code, B3LYP single point (20 atoms, 3×3×3 k-mesh): 25 s on 16 vCPUs (AMD EPYC).", "Our DFT code, B3LYP DFPT permittivity and Born charges with their ground state (20 atoms, 3×3×3 k-mesh): 14 min on 32 vCPUs (AMD EPYC).", "Our DFT code, r²SCAN DFPT permittivity and Born charges with their ground state (20 atoms, 3×3×3 k-mesh): 73 s on 16 vCPUs (AMD EPYC).", "Our DFT code, r²SCAN DFPT permittivity and Born charges with their ground state (20 atoms, 54 k-points, further k-points of its own for the field's response): 82 s on 16 vCPUs (AMD EPYC).", "Together these used 15 vCPU-hours."]}}